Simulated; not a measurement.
{"formula": "TiP2S6", "space_group": "Fdd2", "property": "shifts of the vibrations at Γ with pressure", "method": {"name": "harmonic modes at Γ, from force constants by perturbation theory in r²SCAN, in cells with 2% less and more volume, with the shape and atoms relaxed", "program": "The DFT code, with our own scripts for the modes and their slopes", "known_error": "In our tests on 14 insulators without moments, half of 62 measured slopes, all under 10 cm⁻¹ per GPa, were met within 0.4, and nine in ten within 1.1."}, "notes": ["A Grüneisen parameter is −d ln ν/d ln V, and a slope is that times the frequency over the bulk modulus, both at zero pressure and 0 K.", "Under 50 cm⁻¹ neither a Grüneisen parameter nor a slope counts as a value, since a small error in the forces can change them much.", "In our tests, two codes' Grüneisen parameters differed by up to 0.15 for lines above 170 cm⁻¹, and mostly by up to 0.4 for those from 90 to 150, and none under 90 was compared. For a line near 90 cm⁻¹ that pressure softens fast, they were −5.9 and −4.4.", "Polar modes are taken at their transverse frequencies.", "The remaining notes are on the crystal's structure and ground state.", "The gap in r²SCAN is typically 20 to 30% too narrow, by our tests."], "caution": "Some of these results are doubtful; see the notes after them.", "values": {"highest_mode_slope_cm-1_per_GPa": 12.0, "highest_mode_gruneisen_parameter": 0.21, "least_gruneisen_parameter_of_modes_from_50_cm-1": -0.2, "modes": [{"frequency_cm-1": 40, "symmetry": "B2", "allowed_in": "Raman and infrared", "gruneisen_parameter": null, "slope_cm-1_per_GPa": null, "kinetic_energy_and_motion": "S 73%, P 19%"}, {"frequency_cm-1": 54, "symmetry": "B1", "allowed_in": "Raman and infrared", "gruneisen_parameter": 0.6, "slope_cm-1_per_GPa": 2.9, "kinetic_energy_and_motion": "S 69%, P 18%"}, {"frequency_cm-1": 81, "symmetry": "B1", "allowed_in": "Raman and infrared", "gruneisen_parameter": 0.5, "slope_cm-1_per_GPa": 3.6, "kinetic_energy_and_motion": "S 94%"}, {"frequency_cm-1": 84, "symmetry": "B2", "allowed_in": "Raman and infrared", "gruneisen_parameter": 0.4, "slope_cm-1_per_GPa": 3.1, "kinetic_energy_and_motion": "S 98%"}, {"frequency_cm-1": 94, "symmetry": "A1", "allowed_in": "Raman and infrared", "gruneisen_parameter": 0.5, "slope_cm-1_per_GPa": 4.6, "kinetic_energy_and_motion": "S 92%"}, {"frequency_cm-1": 96, "symmetry": "B2", "allowed_in": "Raman and infrared", "gruneisen_parameter": 0.2, "slope_cm-1_per_GPa": 1.8, "kinetic_energy_and_motion": "S 58%, Ti 27%"}, {"frequency_cm-1": 96, "symmetry": "A2", "allowed_in": "Raman", "gruneisen_parameter": 0.9, "slope_cm-1_per_GPa": 8.0, "kinetic_energy_and_motion": "S 94%"}, {"frequency_cm-1": 110, "symmetry": "B1", "allowed_in": "Raman and infrared", "gruneisen_parameter": -0.2, "slope_cm-1_per_GPa": -1.7, "kinetic_energy_and_motion": "S 59%, Ti 26%"}, {"frequency_cm-1": 129, "symmetry": "A1", "allowed_in": "Raman and infrared", "gruneisen_parameter": 0.8, "slope_cm-1_per_GPa": 9.7, "kinetic_energy_and_motion": "S 99%"}, {"frequency_cm-1": 131, "symmetry": "A2", "allowed_in": "Raman", "gruneisen_parameter": 0.5, "slope_cm-1_per_GPa": 5.8, "kinetic_energy_and_motion": "S 93%"}, {"frequency_cm-1": 136, "symmetry": "B1", "allowed_in": "Raman and infrared", "gruneisen_parameter": 0.0, "slope_cm-1_per_GPa": 0.5, "kinetic_energy_and_motion": "S 72%, Ti 23%"}, {"frequency_cm-1": 137, "symmetry": "A2", "allowed_in": "Raman", "gruneisen_parameter": 0.4, "slope_cm-1_per_GPa": 5.3, "kinetic_energy_and_motion": "S 76%, P 24%"}, {"frequency_cm-1": 147, "symmetry": "B2", "allowed_in": "Raman and infrared", "gruneisen_parameter": 0.0, "slope_cm-1_per_GPa": -0.3, "kinetic_energy_and_motion": "S 74%, P 16%"}, {"frequency_cm-1": 156, "symmetry": "B2", "allowed_in": "Raman and infrared", "gruneisen_parameter": 0.1, "slope_cm-1_per_GPa": 1.9, "kinetic_energy_and_motion": "S 74%, Ti 21%"}, {"frequency_cm-1": 166, "symmetry": "B1", "allowed_in": "Raman and infrared", "gruneisen_parameter": -0.1, "slope_cm-1_per_GPa": -0.8, "kinetic_energy_and_motion": "S 71%, Ti 17%"}, {"frequency_cm-1": 177, "symmetry": "A1", "allowed_in": "Raman and infrared", "gruneisen_parameter": 0.43, "slope_cm-1_per_GPa": 6.9, "kinetic_energy_and_motion": "S 83%"}, {"frequency_cm-1": 180, "symmetry": "A2", "allowed_in": "Raman", "gruneisen_parameter": -0.01, "slope_cm-1_per_GPa": -0.2, "kinetic_energy_and_motion": "S 58%, Ti 41%"}, {"frequency_cm-1": 184, "symmetry": "A2", "allowed_in": "Raman", "gruneisen_parameter": 0.3, "slope_cm-1_per_GPa": 5.1, "kinetic_energy_and_motion": "S 79%, P 20%"}, {"frequency_cm-1": 185, "symmetry": "A1", "allowed_in": "Raman and infrared", "gruneisen_parameter": 0.21, "slope_cm-1_per_GPa": 3.6, "kinetic_energy_and_motion": "S 70%, P 18%"}, {"frequency_cm-1": 194, "symmetry": "A2", "allowed_in": "Raman", "gruneisen_parameter": 0.24, "slope_cm-1_per_GPa": 4.2, "kinetic_energy_and_motion": "S 82%, P 17%"}, {"frequency_cm-1": 213, "symmetry": "B1", "allowed_in": "Raman and infrared", "gruneisen_parameter": 0.13, "slope_cm-1_per_GPa": 2.6, "kinetic_energy_and_motion": "S 70%, P 24%"}, {"frequency_cm-1": 216, "symmetry": "B2", "allowed_in": "Raman and infrared", "gruneisen_parameter": 0.13, "slope_cm-1_per_GPa": 2.6, "kinetic_energy_and_motion": "S 49%, P 35%, Ti 15%"}, {"frequency_cm-1": 226, "symmetry": "A1", "allowed_in": "Raman and infrared", "gruneisen_parameter": 0.08, "slope_cm-1_per_GPa": 1.6, "kinetic_energy_and_motion": "S 71%, P 16%"}, {"frequency_cm-1": 239, "symmetry": "B2", "allowed_in": "Raman and infrared", "gruneisen_parameter": 0.02, "slope_cm-1_per_GPa": 0.4, "kinetic_energy_and_motion": "S 71%, Ti 16%"}, {"frequency_cm-1": 241, "symmetry": "A1", "allowed_in": "Raman and infrared", "gruneisen_parameter": 0.02, "slope_cm-1_per_GPa": 0.5, "kinetic_energy_and_motion": "S 80%, Ti 17%"}, {"frequency_cm-1": 251, "symmetry": "B1", "allowed_in": "Raman and infrared", "gruneisen_parameter": -0.01, "slope_cm-1_per_GPa": -0.1, "kinetic_energy_and_motion": "S 48%, P 34%, Ti 18%"}, {"frequency_cm-1": 270, "symmetry": "B1", "allowed_in": "Raman and infrared", "gruneisen_parameter": -0.02, "slope_cm-1_per_GPa": -0.5, "kinetic_energy_and_motion": "S 74%"}, {"frequency_cm-1": 272, "symmetry": "A2", "allowed_in": "Raman", "gruneisen_parameter": 0.26, "slope_cm-1_per_GPa": 6.3, "kinetic_energy_and_motion": "S 90%"}, {"frequency_cm-1": 274, "symmetry": "B2", "allowed_in": "Raman and infrared", "gruneisen_parameter": 0.16, "slope_cm-1_per_GPa": 4.0, "kinetic_energy_and_motion": "S 64%, P 30%"}, {"frequency_cm-1": 284, "symmetry": "B1", "allowed_in": "Raman and infrared", "gruneisen_parameter": 0.1, "slope_cm-1_per_GPa": 2.5, "kinetic_energy_and_motion": "S 55%, Ti 35%"}, {"frequency_cm-1": 288, "symmetry": "A1", "allowed_in": "Raman and infrared", "gruneisen_parameter": 0.29, "slope_cm-1_per_GPa": 7.6, "kinetic_energy_and_motion": "S 67%, Ti 31%"}, {"frequency_cm-1": 291, "symmetry": "A2", "allowed_in": "Raman", "gruneisen_parameter": 0.27, "slope_cm-1_per_GPa": 7.1, "kinetic_energy_and_motion": "S 95%"}, {"frequency_cm-1": 295, "symmetry": "B2", "allowed_in": "Raman and infrared", "gruneisen_parameter": 0.17, "slope_cm-1_per_GPa": 4.5, "kinetic_energy_and_motion": "S 61%, Ti 37%"}, {"frequency_cm-1": 322, "symmetry": "A1", "allowed_in": "Raman and infrared", "gruneisen_parameter": 0.07, "slope_cm-1_per_GPa": 2.0, "kinetic_energy_and_motion": "S 92%"}, {"frequency_cm-1": 325, "symmetry": "B1", "allowed_in": "Raman and infrared", "gruneisen_parameter": 0.1, "slope_cm-1_per_GPa": 2.8, "kinetic_energy_and_motion": "S 67%, Ti 27%"}, {"frequency_cm-1": 335, "symmetry": "B2", "allowed_in": "Raman and infrared", "gruneisen_parameter": -0.14, "slope_cm-1_per_GPa": -4.3, "kinetic_energy_and_motion": "S 59%, Ti 36%"}, {"frequency_cm-1": 348, "symmetry": "A2", "allowed_in": "Raman", "gruneisen_parameter": 0.02, "slope_cm-1_per_GPa": 0.7, "kinetic_energy_and_motion": "S 49%, Ti 49%"}, {"frequency_cm-1": 385, "symmetry": "A1", "allowed_in": "Raman and infrared", "gruneisen_parameter": 0.34, "slope_cm-1_per_GPa": 11.9, "kinetic_energy_and_motion": "S 77%, P 23%"}, {"frequency_cm-1": 387, "symmetry": "A2", "allowed_in": "Raman", "gruneisen_parameter": 0.3, "slope_cm-1_per_GPa": 10.6, "kinetic_energy_and_motion": "S 80%, P 20%"}, {"frequency_cm-1": 452, "symmetry": "B1", "allowed_in": "Raman and infrared", "gruneisen_parameter": 0.1, "slope_cm-1_per_GPa": 4.2, "kinetic_energy_and_motion": "S 78%, P 22%; stretches P–S"}, {"frequency_cm-1": 454, "symmetry": "B2", "allowed_in": "Raman and infrared", "gruneisen_parameter": 0.11, "slope_cm-1_per_GPa": 4.6, "kinetic_energy_and_motion": "S 73%, P 24%; stretches P–S"}, {"frequency_cm-1": 539, "symmetry": "A1", "allowed_in": "Raman and infrared", "gruneisen_parameter": 0.37, "slope_cm-1_per_GPa": 18.3, "kinetic_energy_and_motion": "P 69%, S 31%; stretches P–S"}, {"frequency_cm-1": 552, "symmetry": "A2", "allowed_in": "Raman", "gruneisen_parameter": 0.36, "slope_cm-1_per_GPa": 18.0, "kinetic_energy_and_motion": "P 71%, S 29%; stretches P–S"}, {"frequency_cm-1": 570, "symmetry": "B2", "allowed_in": "Raman and infrared", "gruneisen_parameter": 0.17, "slope_cm-1_per_GPa": 9.0, "kinetic_energy_and_motion": "P 59%, S 40%; stretches P–S"}, {"frequency_cm-1": 575, "symmetry": "B1", "allowed_in": "Raman and infrared", "gruneisen_parameter": 0.16, "slope_cm-1_per_GPa": 8.2, "kinetic_energy_and_motion": "P 58%, S 39%; stretches P–S"}, {"frequency_cm-1": 587, "symmetry": "A1", "allowed_in": "Raman and infrared", "gruneisen_parameter": 0.14, "slope_cm-1_per_GPa": 7.5, "kinetic_energy_and_motion": "P 64%, S 34%; stretches P–S"}, {"frequency_cm-1": 597, "symmetry": "A2", "allowed_in": "Raman", "gruneisen_parameter": 0.06, "slope_cm-1_per_GPa": 3.4, "kinetic_energy_and_motion": "P 61%, S 38%; stretches P–S"}, {"frequency_cm-1": 597, "symmetry": "A1", "allowed_in": "Raman and infrared", "gruneisen_parameter": 0.14, "slope_cm-1_per_GPa": 7.6, "kinetic_energy_and_motion": "P 60%, S 40%; stretches P–S"}, {"frequency_cm-1": 605, "symmetry": "B2", "allowed_in": "Raman and infrared", "gruneisen_parameter": 0.12, "slope_cm-1_per_GPa": 6.8, "kinetic_energy_and_motion": "P 56%, S 41%; stretches P–S"}, {"frequency_cm-1": 605, "symmetry": "B1", "allowed_in": "Raman and infrared", "gruneisen_parameter": 0.13, "slope_cm-1_per_GPa": 7.3, "kinetic_energy_and_motion": "P 55%, S 41%; stretches P–S"}, {"frequency_cm-1": 619, "symmetry": "A2", "allowed_in": "Raman", "gruneisen_parameter": 0.21, "slope_cm-1_per_GPa": 12.0, "kinetic_energy_and_motion": "P 62%, S 38%; stretches P–S"}], "bulk_modulus_GPa": 11, "percent_change_of_axes_for_1_percent_of_volume": {"a": 0.79, "b": 0.09, "c": 0.12}}, "structure": {"cell": {"a": 7.944, "b": 11.28, "c": 21.172}, "sites": [["Ti", "8a", 0, 0, 0], ["P", "16b", 0.1086, 0.0626, 0.1634], ["S", "16b", 0.0188, 0.2292, 0.1738], ["S", "16b", 0.0308, 0.2723, 0.3293], ["S", "16b", 0.016, 0.2157, 0.9864]], "relaxed_in": "r²SCAN", "starting_structure": "a measured one from the Crystallography Open Database"}, "ground_state": {"method": "r²SCAN", "program": "dft", "energy_above_hull_meV_per_atom": 0, "magnetic_order": "none"}, "notes_on_the_results": {"notes": ["In its harmonic spectrum, by frozen waves, a mode at Γ or on the zone's boundary is too soft, beside the calculation's noise, to be sure of its frequency or that it's real.", "The remaining notes are on the crystal's structure and ground state.", "Its volume ends 9% larger and its cell's a ends 7% longer than in the measured structure from which it began, which is beyond the usual error."]}, "run_times": {"this_property": ["r²SCAN relaxation in a fixed cell, 6 runs (18 atoms, 96 k-points): from 22 s (3 steps) to 38 s (6 steps) on 16 vCPUs (AMD EPYC), summing to 2.9 min.", "r²SCAN DFPT Γ-point phonons with their ground state, 3 runs (18 atoms, 32 k-points): 44 to 47 s each on 16 vCPUs (AMD EPYC), summing to 2.3 min.", "Together these used 83 vCPU-minutes."]}}